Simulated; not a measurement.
{"formula": "Pd6ZnBi", "space_group": "P4/mmm", "property": "Bader charges", "method": {"name": "r²SCAN, with Bader's analysis of the density", "program": "our DFT code", "known_error": "In our tests on over 100 crystals, our DFT code's and VASP's mean charges of an element differed by 0.01 e in the median, and by about 0.3 e at most, in perchlorates, where our DFT code's match a calculation with all the electrons."}, "notes": ["Sites are numbered by element in the order of the structure's list, and are given only where an element's atoms differ by 0.05 e or more.", "A Bader charge is not an oxidation state: in a salt it's usually smaller, and in an alloy it also counts how the atoms share the space.", "Our own script averages the atoms' charges, and gives any maximum of the density on a bond between two like atoms of a non-metal or metalloid to those atoms.", "Electrons between the atoms, as in an electride, count as an atom's unless the density has a maximum there.", "The values leave out spin–orbit coupling."], "values": {"mean_charges_e": {"Pd": -0.22, "Zn": 0.56, "Bi": 0.73}, "charges_of_unlike_sites_e": {"Pd1": -0.16, "Pd2": -0.26, "Pd3": -0.22}, "mean_basin_volumes_Å3": {"Pd": 16.2, "Zn": 11.5, "Bi": 18.2}}, "structure": {"cell": {"a": 4.009, "c": 7.892}, "sites": [["Pd", "1a", 0, 0, 0], ["Pd", "1b", 0, 0, 0.5], ["Pd", "4i", 0, 0.5, 0.2348], ["Zn", "1c", 0.5, 0.5, 0], ["Bi", "1d", 0.5, 0.5, 0.5]], "relaxed_in": "r²SCAN", "starting_structure": "a calculated one from the Alexandria database"}, "ground_state": {"method": "r²SCAN", "program": "our DFT code", "energy_above_hull_meV_per_atom": 19, "magnetic_order": "none"}, "run_times": {"this_property": ["Our DFT code, r²SCAN single point with Bader charges (8 atoms, 720 k-points): 25 s on 4 vCPUs (AMD EPYC)."]}}